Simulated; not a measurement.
{"formula": "YNiCuIn", "space_group": "F-43m", "property": "relaxed structure and formation energy", "method": {"name": "r²SCAN", "program": "dft", "known_error": "On alloys and other crystals with few anions or none in our tests, it missed measured formation enthalpies by 0.05 eV per atom and volumes by 1.5% on average. Its competing phases and elements may have used any of our builds. Put on one zero, their energies agreed within 0.13 meV per atom in nine of ten, but about one magnetic run in fifty ended in another state."}, "notes": ["A learned potential took the relaxation's first steps, and DFT finished it. No distortion of lower symmetry was looked for, except any that an order of spins or orbitals brings, so the crystal may be unstable against one.", "The hull is built from a list of measured and predicted phases of these elements, in the same method. Most of those were relaxed by a learned potential and then loosely by DFT, which in a few left the potential's cell as it was.", "In our tests the cohesive energies of 22 transition metals missed by 0.4 eV per atom on average, and a compound carries its elements' errors in proportion.", "The states at the Fermi level are averaged over about 0.1 eV.", "The formation energy is relative to hcp Y (ferromagnetic in r²SCAN, unlike the real metal; the moments lower that metal by about 40 meV per Y atom), ferromagnetic fcc Ni, fcc Cu and tetragonal In.", "Our list of phases has no other structure of this formula, so none was compared."], "structure": {"cell": {"a": 6.533}, "sites": [["Y", "4a", 0, 0, 0], ["Ni", "4c", 0.25, 0.25, 0.25], ["Cu", "4d", 0.75, 0.75, 0.75], ["In", "4b", 0.5, 0.5, 0.5]], "relaxed_in": "r²SCAN", "before_relaxation": {"source": "a calculated one from the Open Quantum Materials Database", "space_group": "F-43m", "cell": {"a": 6.589}, "sites": [["Y", "4a", 0, 0, 0], ["Ni", "4c", 0.25, 0.25, 0.25], ["Cu", "4d", 0.75, 0.75, 0.75], ["In", "4b", 0.5, 0.5, 0.5]]}}, "values": {"formation_energy_eV_per_atom": -0.336, "energy_above_hull_meV_per_atom": 100, "cohesive_energy_eV_per_atom": 4.1, "band_gap_eV": 0.0, "states_at_fermi_level_per_eV_per_atom": 0.64, "unenhanced_sommerfeld_coefficient_mJ_per_K2_per_mol_of_atoms": 1.5, "density_g_per_cm3": 7.76, "volume_Å3_per_atom": 17.43, "magnetic_order": "none", "dimensions_of_bonding": 3, "is_polar": false, "nearest_neighbours_Å": {"Ni–In": 2.83, "Y–Cu": 2.83, "Y–Ni": 2.83}, "neighbours": {"Y": "4 Ni at 2.83 Å, 4 Cu at 2.83 Å and 6 In at 3.27 Å", "Ni": "4 Y at 2.83 Å, 4 In at 2.83 Å and 6 Cu at 3.27 Å", "Cu": "4 Y at 2.83 Å, 4 In at 2.83 Å and 6 Ni at 3.27 Å", "In": "4 Ni at 2.83 Å, 4 Cu at 2.83 Å and 6 Y at 3.27 Å"}, "lowest_mixture_of_other_formulas": [{"formula": "YCu4In", "space_group": "F-43m", "share_of_atoms": 0.375, "formation_energy_eV_per_atom": -0.304, "structure_is_from": "the Materials Project"}, {"formula": "YNi2In", "space_group": "Pmma", "share_of_atoms": 0.333, "formation_energy_eV_per_atom": -0.466, "structure_is_by_analogy": true}, {"formula": "Y3Ni2In4", "space_group": "P-6", "share_of_atoms": 0.188, "formation_energy_eV_per_atom": -0.593, "structure_is_by_analogy": true}, {"formula": "Y2Ni2In", "space_group": "Cmmm", "share_of_atoms": 0.104, "formation_energy_eV_per_atom": -0.537, "structure_is_from": "the Materials Project"}], "energy_above_that_mixture_meV_per_atom": 100}, "notes_on_the_results": {"notes": ["No lower state came from starting with parallel or opposed spins."]}, "run_times": {"relaxation_and_ground_state": ["The learned potential PET-OMat, first guess at the structure, which DFT may not use (4 atoms): 12 s on 4 vCPUs (Intel Xeon).", "r²SCAN single point, 7 runs: from 4 s (4 atoms, 8×8×8 k-mesh, light settings) to 40 s (8 atoms, 256 k-points, spin-polarised, light settings) on 4 vCPUs, summing to 95 s.", "r²SCAN relaxation, 2 runs (4 atoms, 4 steps): 12 s (8×8×8 k-mesh) and 17 s (15×15×15 k-mesh) on 4 vCPUs.", "r²SCAN single point with band energies (4 atoms, 9×9×9 k-mesh, bands at 108 k-points): 10 s on 4 vCPUs (Intel Xeon).", "Together these used 9.7 vCPU-minutes."]}}